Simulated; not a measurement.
{"formula": "La8Ir2Pt3", "space_group": "C2/m", "property": "Mössbauer parameters", "of": {"nucleus": "193Ir"}, "method": {"name": "r²SCAN", "program": "dft", "known_error": "These runs use's own PAW data, which differ from the ground state's."}, "notes": ["Spin–orbit coupling is left out, which can move the gradients at and beside Ir and Pt. In our tests it moved some heavy elements' by next to nothing, and Bi's in Bi₂Se₃ by over half.", "Where the asymmetry is near 1, the signs and Vzz's axis say little."], "values": {"sites": {"Ir": {"isomer_shift_mm_per_s": 3.7, "quadrupole_splitting_mm_per_s": 0.9, "Vzz_1e21_V_per_m2": 5.13, "asymmetry": 0.95, "Vzz_axis": "towards a neighbouring La"}}}, "structure": {"cell": {"a": 14.79, "b": 8.56, "c": 7.145, "beta": 109.91}, "sites": [["La", "4i", 0.1214, 0, 0.7404], ["La", "4i", 0.3731, 0, 0.2807], ["La", "8j", 0.1312, 0.2374, 0.2687], ["Ir", "4i", 0.2539, 0, 0.5154], ["Pt", "2a", 0, 0, 0], ["Pt", "4h", 0, 0.2521, 0.5]], "relaxed_in": "r²SCAN", "starting_structure": "a calculated one from the Alexandria database"}, "ground_state": {"method": "r²SCAN", "program": "dft", "energy_above_hull_meV_per_atom": 29, "magnetic_order": "none"}, "notes_on_the_results": {"notes": ["The parameters are for atoms at rest. Velocities are for the γ ray of 73 keV. The splitting has the sign of eQVzz, for the ground level's tabulated quadrupole moment Q of +751 mb (Stone, IAEA, INDC(NDS)-0833, 2021).", "By Löwdin's projections in the DFT code, Ir's d orbitals hold 8.13 electrons, and dxy + dx²−y² − (dxz + dyz)/2 − dz² is +0.04, with z along the axis of Vzz. These counts move charge from anions to cations, so they compare only between sites with like neighbours, and to about 0.03 electron. A positive imbalance makes Vzz more positive, but uneven p orbitals, which aren't counted, often outweigh it.", "The isomer shift is against Ir metal, from the density at the nucleus by a straight line that is fitted to the measured shifts of 7 sites. So few sites make the known error itself unsure, and five of them are complex ions, which we calculated in salts of our own choice."]}, "run_times": {"this_property": ["r²SCAN single point with electric field gradients (13 atoms, 480 k-points): 83 s on 16 vCPUs (Intel Xeon).", "r²SCAN single point with electric field gradients on a coarser k-mesh as a check (13 atoms, 216 k-points): 44 s on 4 vCPUs (AMD EPYC).", "r²SCAN single point (13 atoms, 216 k-points): 35 s on 16 vCPUs (AMD EPYC).", "Together these used 34 vCPU-minutes."]}}